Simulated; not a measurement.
{"formula": "Ag2GaBO4", "space_group": "I-4", "property": "point defect", "of": {"defect": "N on O's site"}, "method": {"name": "HSE06 supercell at one k-point, with the atoms held where r²SCAN left them after a search in PBEsol, and corrected for its size, with a higher spin's energy counted from its closed shell's by a second code", "program": "VASP 6.6.1, with our DFT code for the band gap and the permittivities, our DFT code for the energy of a higher spin against its closed shell, and pydefect 0.10.1 for the correction", "known_error": "Only two deep acceptors' levels were checked, which were 0.06 and 0.13 eV deeper than measured. None of those checks against measurement had a state whose energy was counted from its closed shell's by a second code, as one is here."}, "notes": ["Charges from +1 to −1 were calculated, in a supercell of 64 atoms whose images lie 9.8 Å apart. There, at one mean-value k-point, away from Γ, VASP relaxed nine defect structures with PBEsol, and then, with r²SCAN, the best at each charge that the defect held. A relaxation stops, often at its first step in the second functional, once it is predicted to gain under 4 meV more in the first or 8 meV in the second, and that gain is counted. One that runs out of steps may have up to 50 meV left. The size correction (after Kumagai and Oba) uses a static permittivity of 10.7 to 11.7 by axis.", "The remaining notes are on the crystal's structure and ground state.", "r²SCAN puts Cu's and Ag's filled d levels too high, so such a compound's gap is typically 0.8 to 1.5 eV too narrow, and can close."], "caution": "Some of these results are doubtful; see the notes after them.", "values": {"host_band_gap_eV": 2.07, "stable_charges": [1, 0, -1], "transition_levels": [{"charges": "+1/0", "above_valence_band_eV": null, "below_conduction_band_eV": null}, {"charges": "0/-1", "above_valence_band_eV": 1.67, "below_conduction_band_eV": 0.41}]}, "structure": {"cell": {"a": 4.894, "c": 7.507}, "sites": [["Ag", "2a", 0, 0, 0], ["Ag", "2c", 0, 0.5, 0.25], ["Ga", "2b", 0, 0, 0.5], ["B", "2d", 0, 0.5, 0.75], ["O", "8g", 0.1277, 0.2842, 0.6385]], "relaxed_in": "r²SCAN", "starting_structure": "a calculated one from the Alexandria database"}, "ground_state": {"method": "r²SCAN", "program": "our DFT code", "energy_above_hull_meV_per_atom": 77, "magnetic_order": "none"}, "notes_on_the_results": {"notes": ["VASP then ran HSE06 on four of the defect's structures and on the perfect cell, with the atoms held. Those are the states that were stable in r²SCAN or might become so, and the hybrid hasn't tested any other charge. The valence-band top is the perfect cell's highest level, moved by r²SCAN's step from its k-point to the true top, and the gap of 2.1 eV is HSE06's by our DFT code.", "As the Fermi level rises through the gap, the defect's charge goes from +1 to 0, then −1. (0/−1) lies 1.67 eV above the valence-band top and 0.41 eV below the conduction-band bottom.", "At a charge of −1, it has 1 B at 1.51 Å, 1 Ga at 1.84 Å and 2 Ag at 2.18 to 2.22 Å, where O had 1 B at 1.49 Å, 1 Ga at 1.85 Å and 1 Ag at 2.35 Å. At a charge of 0, with one unpaired electron and 48% of the atoms' spin on one N, it has 1 B at 1.54 Å, 1 Ga at 1.88 Å and 2 Ag at 2.15 to 2.19 Å, where O had 1 B at 1.49 Å, 1 Ga at 1.85 Å and 1 Ag at 2.35 Å. At a charge of +1, with two unpaired electrons and 42% of the atoms' spin on one N, it has 1 B at 1.56 Å, 1 Ga at 1.92 Å and 2 Ag at 2.14 to 2.27 Å, where O had 1 B at 1.49 Å, 1 Ga at 1.85 Å and 1 Ag at 2.44 Å.", "Where a closed shell's last filled and first empty orbitals lay close in energy and were at least partly localised, our DFT code relaxed it in r²SCAN both without spin and as a triplet. For the charge of +1, where they lay 0.22 eV apart, the triplet was then relaxed in VASP too, and there it lies 0.76 eV higher than the closed shell once the spread carriers have moved with the band edges (0.12 eV lower before). So the spin at +1 is unsure in r²SCAN. Our DFT code then ran HSE06 on both spins, each held at its own structure in r²SCAN. The higher spin's energy is VASP's for the closed shell plus our DFT code's difference, and its atoms' spins are our DFT code's, by Hirshfeld's partition. In HSE06 the triplet at +1 is 0.23 eV lower than the closed shell, and takes its place. At the closed shell's structure instead, the triplet lies 0.12 eV higher than the closed shell. No state with opposed spins and no net moment was sought.", "At a charge of +1, HSE06 leaves a force of 0.7 eV/Å, net of any in the perfect cell, on an atom, so that state might gain up to some tenths of an eV by relaxing.", "Each charge's spin was chosen at a k-point that splits degenerate levels, and in PBEsol unless another came close there or a triplet was run as above, so a higher one may be the true one. Only the nearest neighbours are listed, so longer bonds may be left out.", "With two or more holes, this defect may have a lower structure than the search found, since the atoms around it can then bond or move in more ways than were tried. So the values that this is likeliest to change aren't given, and the others are for the structures that were found."]}, "run_times": {"this_property": ["Our DFT code, r²SCAN single point (8 atoms, 5×5×5 k-mesh): 5 s on 4 vCPUs (Intel Xeon 6975P-C).", "Our DFT code, HSE06 single point with band energies (8 atoms, 6×6×6 k-mesh, bands at 2 k-points): 30 s on 16 vCPUs (AMD EPYC).", "Our DFT code, r²SCAN single point with band energies (8 atoms, 6×6×6 k-mesh, bands at 4 k-points): 11 s on 4 vCPUs (Intel Xeon Platinum 8175M).", "Our DFT code, r²SCAN DFPT Γ-point phonons, permittivity and Born charges with their ground state (8 atoms, 245 k-points, further k-points of its own for the field's response): 1.9 min on 4 vCPUs (Intel Xeon 6975P-C).", "pydefect, finite-size charge corrections, 24 runs: 1 to 3 s each on 4 vCPUs (AMD EPYC), summing to 56 s.", "Our DFT code, r²SCAN relaxation of a supercell's atoms, to compare its spins, 2 runs (64 atoms, 1 k-point): 41 s (2 steps) and 9.7 min (spin-polarised, 12 steps) on 4 vCPUs (Intel Xeon).", "Our DFT code, HSE06 single point of a supercell, to compare its spins, 3 runs (64 atoms, 1 k-point): from 5.4 min to 10 min (spin-polarised) on 4 vCPUs (Intel Xeon), summing to 24 min.", "Its runs, timed or not, include those on the perfect crystal, and the semilocal search for the defect's structures."]}}